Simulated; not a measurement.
{"formula": "Sr3Ti2RuO9", "space_group": "P-3m1", "property": "Raman spectrum", "method": {"name": "harmonic modes at Γ, from force constants by displacements in r²SCAN", "program": "The DFT code, with our own scripts for the modes and their symmetries", "known_error": "In our tests on 8 metals, half of 23 measured Raman lines were met within 2.1%, but three were 13 to 15% off."}, "notes": ["Only a few kinds of bond are examined in naming a mode's motion, so it may also stretch others.", "The lines' areas aren't calculated.", "Scattering by magnons is left out.", "The k-points can move a metal's low modes far: in our tests a denser mesh raised one by half in one metal, and made a large imaginary one real in another.", "The remaining notes are on the crystal's structure and ground state.", "Without a U, r²SCAN can turn an insulating oxide or halide with moments into a metal.", "r²SCAN can give a metal moments that are too large, or that the real one lacks, and can choose the wrong order."], "caution": "Some of these results are doubtful; see the notes after them.", "structure": {"cell": {"a": 5.531, "c": 6.78}, "sites": [["Sr", "1a", 0, 0, 0], ["Sr", "2d", "1/3", "2/3", 0.3327], ["Ti", "2d", "1/3", "2/3", 0.8341], ["Ru", "1b", 0, 0, 0.5], ["O", "3e", 0.5, 0, 0], ["O", "6i", 0.1675, 0.8325, 0.6678]], "relaxed_in": "r²SCAN", "starting_structure": "a calculated one from the Alexandria database"}, "values": {"lines_allowed_by_symmetry": 9, "strongest_line_cm-1": null, "strongest_line_percent_of_area": null, "strongest_line_efficiency_1e-9_per_cm_per_sr": null, "total_efficiency_1e-9_per_cm_per_sr": null, "lines": [{"frequency_cm-1": 115, "symmetry": "A1g", "kinetic_energy_and_motion": "Sr 96%"}, {"frequency_cm-1": 119, "symmetry": "Eg", "kinetic_energy_and_motion": "Sr 89%"}, {"frequency_cm-1": 144, "symmetry": "Eg", "kinetic_energy_and_motion": "O 88%"}, {"frequency_cm-1": 350, "symmetry": "A1g", "kinetic_energy_and_motion": "Ti 52%, O 46%"}, {"frequency_cm-1": 352, "symmetry": "Eg", "kinetic_energy_and_motion": "Ti 67%, O 33%"}, {"frequency_cm-1": 395, "symmetry": "Eg", "kinetic_energy_and_motion": "O 73%, Ti 26%"}, {"frequency_cm-1": 462, "symmetry": "A1g", "kinetic_energy_and_motion": "O 58%, Ti 40%"}, {"frequency_cm-1": 565, "symmetry": "Eg", "kinetic_energy_and_motion": "O 99%; stretches Ru–O and Ti–O"}, {"frequency_cm-1": 792, "symmetry": "A1g", "kinetic_energy_and_motion": "O 96%; stretches Ti–O and Ru–O"}], "optical_modes_by_where_symmetry_allows_them": {"Raman": "4A1g + 5Eg", "infrared": "7A2u + 9Eu", "neither Raman nor infrared": "2A1u + A2g"}}, "ground_state": {"method": "r²SCAN", "program": "dft", "energy_above_hull_meV_per_atom": 0, "magnetic_order": "ferromagnetic"}, "notes_on_the_results": {"notes": ["In r²SCAN the crystal has no gap, so any laser would be in resonance.", "Its harmonic spectrum, by frozen waves, has a mode of 57i cm⁻¹ at A, so the crystal may distort at 0 K, and all of this is for the undistorted structure. r²SCAN can invent an imaginary mode in a magnetic metal: in our test it gave a stable ferromagnet (hcp Co) a large one, in two programs.", "The remaining notes are on the crystal's structure and ground state.", "The Ru ions lie on a symmetry axis and, by a rough count from the net moment, may have their d level partly filled. Uniform strains that split it led to no clearly lower state, but no run started from a Jahn–Teller distortion that alternates from ion to ion. So r²SCAN could have missed a gap that needs such a distortion, or an order of the orbitals or charges.", "The ground state's Fermi level lies about 0.7 eV below a gap of about 0.8 eV, with 2 holes between them for every 15 atoms.", "The ground state leaves out spin–orbit coupling, which is strong on Ru, and can change or remove the moments, and with them the order and any gap."]}, "run_times": {"this_property": ["r²SCAN finite-difference Γ-point phonons with their ground state (15 atoms, 486 k-points, spin-polarised): 6.0 min on 16 vCPUs (AMD EPYC)."]}}